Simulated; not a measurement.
{"formula": "Rb3RuOF5", "space_group": "I4mm", "property": "band gap", "method": {"name": "HSE06, without phonons or spin–orbit coupling", "program": "dft", "known_error": "In our one test on a magnet of a 4d or 5d metal HSE06's gap was about 2 eV wider than the measured one, and in 44 magnetic insulators of 3d metals it missed by 0.7 eV on average."}, "notes": ["Whether the gap is direct is judged in the zone of the magnetic cell, which is twice as large as the crystal's primitive cell and folds its bands.", "Excitations within a partly filled d shell can absorb light far below this gap.", "The remaining notes are on the crystal's structure and ground state.", "r²SCAN can choose the wrong magnetic order, or give one to a crystal that really has none."], "caution": "The crystal's structure or ground state is in some doubt; see the notes after the results.", "structure": {"cell": {"a": 6.488, "c": 9.094}, "sites": [["Rb", "2a", 0, 0, 0], ["Rb", "4b", 0, 0.5, 0.2459], ["Ru", "2a", 0, 0, 0.4884], ["O", "2a", 0, 0, 0.2936], ["F", "2a", 0, 0, 0.7127], ["F", "8c", 0.2169, 0.2169, 0.5013]], "relaxed_in": "r²SCAN", "starting_structure": "a calculated one from the Open Quantum Materials Database"}, "values": {"band_gap_eV": 3.31, "gap_type": "direct", "least_direct_gap_eV": 3.31}, "ground_state": {"method": "r²SCAN", "program": "dft", "energy_above_hull_meV_per_atom": 36, "band_gap_eV": 1.56, "magnetic_order": "antiferromagnetic"}, "notes_on_the_results": {"notes": ["The remaining notes are on the crystal's structure and ground state.", "The ground state leaves out spin–orbit coupling, which is strong on Ru, and can change or remove the moments, and with them the order and any gap."]}, "run_times": {"this_property": ["HSE06 single point (20 atoms, 32 k-points, spin-polarised): 40 s on 16 vCPUs (Intel Xeon)."]}}